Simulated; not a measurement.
{"material": "amorphous SiO₂/largely crystalline HfO₂ with an oxide layer of 50% Dy and 50% Ge", "family": "dipole layers between amorphous silica and largely crystalline hafnia", "design": {"dopant": "Ge", "codopant": "Dy", "share": 50}, "added_cations_1e14_per_cm2": {"Dy": 3.63, "Ge": 3.63}, "method": "Learned potentials made this structure. NEP89 quenched the two films, and PET-MAD relaxed them, and then, with every mass set to 25 u, melted the middle of the stack at 5000 K, held it at 3200 K for 4.5 ps, cooled it to 1400 K in 9 ps and then to 100 K, and relaxed it. r²SCAN in our DFT code at 500 eV (PAW, Γ point, dipole correction) then relaxed it for up to 12 steps, towards 0.12 eV/Å. Atoms tagged 0 stayed where the potentials put them, and those tagged 2 moved as one body. The undoped stacks' and crystalline oxides' values were calculated beforehand in our DFT code, with the same PAW files. A threshold shift is the vacuum step of a blank, which is the same stack with a layer of HfO₂, less this stack's. The learned potential is poor for open 4f shells, so it melted Y in place of Dy, and only the DFT relaxation tells the two apart. There Dy is trivalent, with its 4f electrons held in the core, so their levels are left out of the gap.", "check_against_measurements": "This method missed its check: for six elements, differences between mean shifts were 0.32 V off, where 0.25 was allowed and predicting no change gives 0.44. That supports a large change's direction, and not its size. The other quantities are unchecked. Measured with Dy alone, in other stacks: about −0.25 V from a 1 nm cap, of which an unknown share reached the interface (Van Elshocht et al., Journal of Vacuum Science and Technology B 27, 209, 2009). No measured shift was compared for Ge.", "limits": "There is no silicon channel, gate metal or fixed charge, and the layer was put at the interface by hand. The potentials have no explicit long-range electrostatics. PET-MAD's energies favour large dipoles more than r²SCAN's do, so it probably exaggerates differences between layers. The slab's free faces can set its gap. The melt's height is fixed by an assumed volume for each oxide, which the added thickness mostly repeats.", "note": "This is one small glass. Its step scatters from glass to glass by 0.6 to 1.2 V, depending on the layer, so only the mean of many is a prediction. A state's shares are as our DFT code divides it among the atoms, and another division would give other shares.", "caution": "Some of these results are doubtful; see the notes after them.", "zero_of_the_shifts": "The blank only adds HfO₂ to HfO₂, which should shift nothing, yet its vacuum step lies 0.26 ± 0.05 V from that of the stack with no layer, for an unknown cause. So the zero of these shifts is unsure by about that much, and those from the blank were mostly more negative than the measured ones. This layer's mean shift is negative from the blank and positive from the stack with no layer, so the calculation doesn't show which way it moves a threshold.", "threshold_shift_of_all_cells_V": {"mean": -0.188, "standard_error": 0.068, "cells": 127, "mean_from_the_stack_with_no_layer": 0.074}, "r2SCAN": {"vacuum_step_hafnia_less_silica_eV": -0.378, "slab_gap_eV": 3.301, "highest_filled_state_shares": {"O": 0.95, "Si": 0.0, "Hf": 0.05, "Dy": 0.0, "Ge": 0.0}, "lowest_empty_state_shares": {"O": 0.53, "Si": 0.01, "Hf": 0.18, "Dy": 0.02, "Ge": 0.26}, "threshold_shift_V": -1.21, "largest_force_left_eV_per_angstrom": 0.097, "dopants": {"Dy": {"effective_coordination_number": 6.14, "oxygen_bond_angstrom": 2.293, "share_of_its_oxygens_on_Si": 0.41, "share_of_its_oxygens_on_Hf": 0.68}, "Ge": {"effective_coordination_number": 4.41, "oxygen_bond_angstrom": 1.81, "share_of_its_oxygens_on_Si": 0.2, "share_of_its_oxygens_on_Hf": 0.73}}, "Si_O_Si_bridges": 42, "oxygens_on_one_Si": 12, "O_O_bonds": 0}, "structure_from_the_learned_potentials": {"cell_angstrom": [10.5, 10.5, 29.0], "elements": "O Si O O Si O O O O O O O Si Si O O Si Si O O Si O O O O O O Si Si O Si Si O Si Si Si O Si O O O Si Si O O O O O Si Si O O Si Si O O O O O O Si O O O O Si O O O O Si O O O O Hf O O Hf O O O O O O O Hf O O O O O O Hf O O O O Hf O O O Hf Hf O O Hf Hf O O O O O O O O Hf O Hf O Hf Hf O Hf O Hf O Hf O Hf Hf O Hf O O Hf O Hf Hf O O Hf O Hf O Dy O Dy Ge Ge Ge O O O O Ge Dy O O O Dy O O O O O", "tags": "1110101000100111000001001001111110110001010111110001001000010100101100101222221122111122212121221122121111222111111212221222212121112121222112111111111111111111111111", "positions_angstrom": [[2.264, 6.42, 9.117], [4.4, 7.533, 13.204], [0.693, 2.145, 11.317], [10.174, 3.996, 5.162], [5.023, 1.38, 11.435], [6.128, 1.006, 5.64], [5.31, 1.345, 9.866], [4.032, 7.667, 8.264], [0.287, 7.834, 7.478], [8.171, 8.088, 7.828], [6.173, 4.467, 12.324], [9.475, 1.37, 5.554], [5.433, 10.312, 6.535], [3.064, 5.0, 9.289], [9.887, 8.83, 9.797], [8.87, 1.031, 12.364], [9.619, 8.668, 8.228], [2.504, 10.096, 6.796], [2.319, 4.42, 5.541], [2.261, 8.677, 5.994], [0.765, 8.012, 5.934], [6.94, 7.16, 9.91], [1.303, 0.606, 6.423], [10.314, 9.224, 5.323], [10.216, 6.899, 11.301], [5.412, 8.695, 6.217], [7.575, 3.194, 5.464], [10.094, 5.75, 12.422], [3.884, 10.419, 13.776], [4.337, 5.08, 10.369], [6.727, 7.943, 11.318], [7.754, 0.532, 11.343], [10.112, 4.106, 9.779], [4.936, 7.294, 6.96], [4.6, 4.308, 11.788], [0.812, 3.604, 10.765], [6.409, 2.52, 7.767], [6.594, 1.3, 8.828], [6.242, 6.45, 7.407], [2.163, 3.857, 9.959], [8.523, 5.543, 8.386], [0.378, 8.366, 11.009], [10.264, 0.127, 6.207], [7.882, 1.099, 9.797], [0.857, 4.732, 12.024], [2.829, 7.143, 13.185], [7.263, 9.487, 11.282], [4.646, 0.835, 14.829], [9.132, 2.937, 5.871], [0.816, 5.0, 5.795], [6.099, 10.469, 8.018], [1.915, 8.447, 10.413], [6.217, 2.586, 6.142], [9.75, 4.507, 8.26], [8.027, 5.441, 18.114], [9.269, 3.171, 7.475], [0.504, 5.069, 7.393], [4.152, 6.164, 6.083], [0.719, 6.55, 5.23], [5.139, 7.88, 11.78], [3.755, 4.588, 6.314], [3.849, 1.68, 17.456], [2.544, 9.824, 8.388], [3.454, 4.271, 7.877], [0.343, 9.25, 12.338], [7.463, 6.754, 8.4], [4.265, 2.737, 11.732], [3.665, 4.746, 13.0], [3.888, 0.28, 6.394], [4.923, 3.544, 5.815], [2.626, 8.104, 8.991], [9.679, 10.195, 7.67], [8.776, 2.439, 17.647], [2.751, 2.443, 21.818], [0.025, 2.434, 22.012], [4.155, 7.684, 22.308], [2.783, 0.686, 23.768], [8.035, 0.686, 23.769], [9.297, 0.527, 16.401], [2.171, 10.321, 18.764], [0.019, 5.931, 22.017], [8.029, 4.185, 23.783], [4.339, 8.852, 14.251], [10.056, 4.495, 16.238], [5.985, 4.013, 17.307], [10.465, 7.09, 17.264], [9.402, 4.181, 22.308], [2.779, 4.183, 23.778], [0.344, 0.68, 23.827], [6.356, 9.201, 19.279], [2.742, 5.929, 21.82], [0.254, 6.327, 13.818], [7.992, 5.929, 21.822], [9.748, 5.975, 19.22], [8.002, 2.445, 21.822], [0.026, 9.429, 22.009], [4.227, 7.632, 20.227], [5.407, 6.561, 14.053], [1.493, 2.434, 23.4], [8.032, 7.682, 23.773], [9.54, 2.228, 14.993], [5.59, 7.689, 23.838], [6.007, 5.341, 18.672], [3.891, 7.896, 16.483], [6.523, 3.617, 19.843], [1.97, 4.358, 15.938], [4.155, 4.185, 22.307], [6.744, 2.437, 23.405], [5.272, 9.434, 22.016], [7.484, 4.887, 14.758], [9.675, 9.762, 18.059], [5.044, 6.645, 17.464], [8.875, 7.624, 20.039], [1.01, 1.618, 16.668], [6.545, 1.452, 12.078], [0.34, 7.682, 23.832], [7.876, 3.922, 16.516], [5.595, 0.685, 23.83], [9.407, 7.68, 22.305], [5.588, 4.185, 23.836], [8.2, 9.446, 19.656], [4.161, 0.687, 22.304], [2.78, 7.682, 23.775], [6.739, 5.934, 23.408], [5.276, 2.438, 22.015], [8.21, 2.58, 19.611], [5.268, 5.937, 22.021], [4.392, 9.381, 19.314], [2.749, 9.433, 21.819], [0.935, 8.683, 18.31], [2.042, 5.171, 13.925], [8.761, 4.855, 12.592], [1.492, 9.43, 23.4], [8.91, 0.764, 20.172], [8.001, 9.432, 21.82], [4.871, 2.432, 19.214], [0.338, 4.181, 23.834], [9.412, 0.682, 22.302], [6.742, 9.434, 23.402], [4.194, 4.419, 19.581], [1.065, 5.121, 18.458], [1.488, 5.929, 23.404], [6.403, 1.477, 18.406], [5.86, 0.932, 16.452], [4.682, 9.592, 17.238], [2.714, 6.114, 19.632], [7.477, 10.352, 16.28], [7.834, 2.84, 13.456], [6.913, 5.772, 13.364], [2.433, 0.609, 17.192], [0.965, 5.668, 16.751], [2.809, 7.794, 18.124], [10.165, 10.047, 14.974], [4.328, 0.152, 12.21], [1.269, 3.11, 13.988], [0.592, 3.08, 15.62], [1.112, 8.529, 14.365], [6.92, 2.388, 15.447], [2.289, 10.441, 13.796], [9.4, 4.166, 20.114], [0.462, 1.02, 13.104], [0.838, 7.402, 19.782], [2.106, 9.515, 16.342], [4.368, 0.744, 20.157], [2.158, 6.745, 15.679], [7.537, 7.189, 12.522]]}, "structure_after_r2SCAN": {"cell_angstrom": [10.5, 10.5, 29.0], "elements": "O Si O O Si O O O O O O O Si Si O O Si Si O O Si O O O O O O Si Si O Si Si O Si Si Si O Si O O O Si Si O O O O O Si Si O O Si Si O O O O O O Si O O O O Si O O O O Si O O O O Hf O O Hf O O O O O O O Hf O O O O O O Hf O O O O Hf O O O Hf Hf O O Hf Hf O O O O O O O O Hf O Hf O Hf Hf O Hf O Hf O Hf O Hf Hf O Hf O O Hf O Hf Hf O O Hf O Hf O Dy O Dy Ge Ge Ge O O O O Ge Dy O O O Dy O O O O O", "tags": "1110101000100111000001001001111110110001010111110001001000010100101100101222221122111122212121221122121111222111111212221222212121112121222112111111111111111111111111", "positions_angstrom": [[2.253, 6.437, 9.097], [4.288, 7.674, 13.09], [0.696, 2.183, 11.272], [10.174, 3.996, 5.162], [5.008, 1.455, 11.381], [6.128, 1.006, 5.64], [5.29, 1.39, 9.819], [4.032, 7.667, 8.264], [0.287, 7.834, 7.478], [8.171, 8.088, 7.828], [6.171, 4.61, 12.279], [9.475, 1.37, 5.554], [5.433, 10.312, 6.535], [3.061, 5.026, 9.266], [9.863, 8.855, 9.79], [8.842, 1.076, 12.338], [9.619, 8.668, 8.228], [2.504, 10.096, 6.796], [2.319, 4.42, 5.541], [2.261, 8.677, 5.994], [0.765, 8.012, 5.934], [6.941, 7.168, 9.901], [1.303, 0.606, 6.423], [10.314, 9.224, 5.323], [10.191, 6.922, 11.259], [5.412, 8.695, 6.217], [7.575, 3.194, 5.464], [10.14, 5.741, 12.352], [3.806, 10.547, 13.659], [4.353, 5.152, 10.31], [6.718, 7.975, 11.285], [7.732, 0.561, 11.336], [10.146, 4.138, 9.764], [4.936, 7.294, 6.96], [4.611, 4.399, 11.731], [0.854, 3.639, 10.736], [6.409, 2.52, 7.767], [6.594, 1.3, 8.828], [6.242, 6.45, 7.407], [2.209, 3.846, 9.926], [8.523, 5.543, 8.386], [0.357, 8.39, 10.992], [10.264, 0.127, 6.207], [7.876, 1.115, 9.788], [0.978, 4.826, 11.928], [2.748, 7.263, 13.007], [7.25, 9.514, 11.266], [4.577, 1.007, 14.66], [9.132, 2.937, 5.871], [0.816, 5.0, 5.795], [6.099, 10.469, 8.018], [1.888, 8.464, 10.393], [6.217, 2.586, 6.142], [9.75, 4.507, 8.26], [8.012, 5.667, 17.956], [9.269, 3.171, 7.475], [0.504, 5.069, 7.393], [4.152, 6.164, 6.083], [0.719, 6.55, 5.23], [5.119, 7.932, 11.706], [3.755, 4.588, 6.314], [3.82, 1.895, 17.276], [2.544, 9.824, 8.388], [3.454, 4.271, 7.877], [0.282, 9.291, 12.303], [7.463, 6.754, 8.4], [4.291, 2.83, 11.688], [3.72, 4.869, 12.953], [3.888, 0.28, 6.394], [4.923, 3.544, 5.815], [2.623, 8.119, 8.987], [9.679, 10.195, 7.67], [8.759, 2.632, 17.442], [2.777, 2.653, 21.576], [0.052, 2.645, 21.771], [4.181, 7.894, 22.067], [2.81, 0.896, 23.528], [8.061, 0.897, 23.528], [9.232, 0.707, 16.251], [2.16, 10.53, 18.599], [0.045, 6.141, 21.776], [8.055, 4.396, 23.542], [4.27, 8.991, 14.124], [10.03, 4.658, 16.085], [5.941, 4.254, 17.178], [10.495, 7.332, 16.983], [9.428, 4.392, 22.067], [2.805, 4.393, 23.537], [0.371, 0.89, 23.586], [6.346, 9.437, 19.047], [2.769, 6.139, 21.579], [0.252, 6.357, 13.753], [8.019, 6.139, 21.581], [9.737, 6.172, 19.054], [8.028, 2.655, 21.581], [0.052, 9.64, 21.768], [4.292, 7.795, 19.995], [5.243, 6.732, 14.06], [1.519, 2.644, 23.159], [8.058, 7.892, 23.532], [9.554, 2.354, 14.813], [5.617, 7.899, 23.596], [6.001, 5.567, 18.573], [3.91, 8.064, 16.311], [6.536, 3.832, 19.662], [1.95, 4.502, 15.835], [4.181, 4.396, 22.066], [6.77, 2.647, 23.164], [5.298, 9.644, 21.775], [7.53, 5.135, 14.652], [9.654, 9.956, 17.871], [5.049, 6.848, 17.322], [8.872, 7.839, 19.809], [0.974, 1.792, 16.546], [6.521, 1.498, 12.036], [0.367, 7.893, 23.591], [7.822, 4.138, 16.393], [5.621, 0.896, 23.589], [9.433, 7.89, 22.064], [5.614, 4.396, 23.595], [8.184, 9.652, 19.445], [4.187, 0.897, 22.063], [2.806, 7.892, 23.534], [6.765, 6.145, 23.167], [5.302, 2.648, 21.774], [8.212, 2.776, 19.413], [5.295, 6.147, 21.78], [4.373, 9.572, 19.108], [2.776, 9.643, 21.578], [0.928, 8.902, 18.097], [2.068, 5.272, 13.837], [8.922, 4.728, 12.456], [1.518, 9.64, 23.159], [8.918, 0.968, 19.939], [8.028, 9.643, 21.579], [4.855, 2.656, 19.03], [0.364, 4.391, 23.593], [9.438, 0.892, 22.061], [6.768, 9.644, 23.161], [4.199, 4.629, 19.457], [1.036, 5.343, 18.274], [1.514, 6.14, 23.163], [6.388, 1.722, 18.199], [5.818, 1.147, 16.275], [4.66, 9.802, 17.037], [2.719, 6.333, 19.408], [7.414, 10.544, 16.093], [7.88, 2.986, 13.306], [6.69, 5.932, 13.398], [2.418, 0.805, 17.028], [0.936, 5.848, 16.566], [2.829, 8.033, 17.953], [10.112, 10.178, 14.875], [4.259, 0.231, 12.093], [1.311, 3.219, 13.893], [0.567, 3.237, 15.495], [1.016, 8.626, 14.308], [6.89, 2.617, 15.29], [2.22, 10.518, 13.679], [9.418, 4.355, 19.894], [0.423, 1.129, 13.08], [0.834, 7.611, 19.557], [2.074, 9.711, 16.184], [4.383, 0.942, 19.929], [2.216, 6.883, 15.532], [7.486, 7.206, 12.509]]}, "notes_on_the_results": {"known_limit": "Where our DFT code holds a lanthanide's 4f shell in the core, it uses pslibrary's PAW files with an added f projector. That projector was set by agreement with VASP, so a repeat in VASP isn't wholly independent. "}, "run_times": ["melt and quench of 2 cells with the learned potential PET-MAD, 64 runs (166 atoms): 1,964 to 5,375 s each on 4 vCPUs (AMD EPYC, Intel Xeon).", "r²SCAN relaxation in our DFT code, 128 runs (166 atoms): 105 to 1,311 s each on 16 vCPUs (AMD EPYC, Intel Xeon).", "HSE06 single point in our DFT code, 4 runs (166 atoms): 472 to 553 s each on 16 vCPUs (AMD EPYC)."]}